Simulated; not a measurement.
{"formula": "TiW7", "space_group": "Im-3m", "property": "relaxed structure and formation energy", "method": {"name": "r²SCAN", "program": "dft", "known_error": "On alloys and other crystals with few anions or none in our tests, it missed measured formation enthalpies by 0.05 eV per atom and volumes by 1.5% on average. Its competing phases and elements may have used one too. Put on one zero, their energies agreed within 0.13 meV per atom in nine of ten, but about one magnetic run in fifty ended in another state."}, "notes": ["A learned potential took the relaxation's first steps, and DFT finished it. No distortion of lower symmetry was looked for, except any that an order of spins or orbitals brings, so the crystal may be unstable against one.", "The values with spin–orbit coupling rest on a further run, with no atom moved. All the others leave it out.", "The hull is built from a list of measured and predicted phases of these elements, in the same method. Most of those were relaxed by a learned potential and then loosely by DFT, which in a few left the potential's cell as it was.", "In our tests the cohesive energies of 22 transition metals missed by 0.4 eV per atom on average, and a compound carries its elements' errors in proportion.", "The states at the Fermi level are averaged over about 0.1 eV.", "A label such as W1 counts that element's sites, in the structure's order.", "The formation energy is relative to ω-Ti (lower in r²SCAN than its usual form) and bcc W."], "caution": "Some of these results are doubtful; see the notes after them.", "values": {"formation_energy_eV_per_atom": -0.058, "energy_above_hull_meV_per_atom": 7, "cohesive_energy_eV_per_atom": 7.62, "band_gap_eV": 0.0, "states_at_fermi_level_per_eV_per_atom": 0.31, "unenhanced_sommerfeld_coefficient_mJ_per_K2_per_mol_of_atoms": 0.74, "density_g_per_cm3": 17.51, "volume_Å3_per_atom": 15.82, "magnetic_order": "none", "formation_energy_with_spin_orbit_eV_per_atom": -0.05, "band_gap_with_spin_orbit_eV": 0.0, "states_at_fermi_level_with_spin_orbit_per_eV_per_atom": 0.34, "dimensions_of_bonding": 3, "is_polar": false, "nearest_neighbours_Å": {"Ti–W": 2.74, "W–W": 2.74}, "neighbours": {"Ti": "14 W (8 at 2.74 and 6 at 3.16 Å)", "W1": "12 W (8 at 2.74 and 4 at 3.16 Å) and 2 Ti at 3.16 Å", "W2": "2 Ti at 2.74 Å and 12 W (6 at 2.74 and 6 at 3.16 Å)"}, "lowest_mixture_of_other_formulas": [{"formula": "TiW8", "space_group": "I4/mmm", "share_of_atoms": 0.75, "formation_energy_eV_per_atom": -0.06, "structure_is_from": "OQMD"}, {"formula": "TiW5", "space_group": "Cmmm", "share_of_atoms": 0.25, "formation_energy_eV_per_atom": -0.078, "structure_is_by_analogy": true}], "energy_above_that_mixture_meV_per_atom": 6}, "structure": {"cell": {"a": 6.325}, "sites": [["Ti", "2a", 0, 0, 0], ["W", "6b", 0, 0.5, 0.5], ["W", "8c", 0.25, 0.25, 0.25]], "relaxed_in": "r²SCAN", "before_relaxation": {"source": "an ordered model of a disordered alloy, made by putting other elements into a structure from the Materials Project or the Crystallography Open Database and relaxing it with the learned potential PET-OMat", "space_group": "Im-3m", "cell": {"a": 6.36}, "sites": [["Ti", "2a", 0, 0, 0], ["W", "6b", 0, 0.5, 0.5], ["W", "8c", 0.25, 0.25, 0.25]]}}, "notes_on_the_results": {"notes": ["The crystal lies 7 meV per atom above another structure of this formula, one from OQMD in space group P4/mmm. That structure has a formation energy of −0.065 eV per atom and 15.8 Å³ per atom, and is listed with 8 atoms in its primitive cell. On its own mesh of k-points, that structure's gap is zero in r²SCAN.", "No lower state came from starting with parallel spins."]}, "run_times": {"relaxation_and_ground_state": ["The learned potential PET-MAD, first guess at the structure, which DFT may not use (8 atoms): 12 s on 4 vCPUs (Intel Xeon).", "r²SCAN single point, 5 runs (8 atoms): from 5 s (7×7×7 k-mesh, light settings) to 7 s (9×9×9 k-mesh) on 4 vCPUs (AMD EPYC), summing to 30 s.", "r²SCAN relaxation (8 atoms, 7×7×7 k-mesh, 4 steps): 7 s on 4 vCPUs (AMD EPYC).", "r²SCAN single point with band energies (8 atoms, 7×7×7 k-mesh, bands at 72 k-points): 10 s on 4 vCPUs (AMD EPYC).", "r²SCAN single point with density of states (8 atoms, 6×6×6 k-mesh, 12×12×12 k-mesh for the density of states): 10 s on 4 vCPUs (AMD EPYC).", "r²SCAN+SOC single point with density of states (8 atoms, 6×6×6 k-mesh, 12×12×12 k-mesh for the density of states): 9 s on 16 vCPUs (AMD EPYC).", "Together these used 7.0 vCPU-minutes."]}}